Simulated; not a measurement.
{"formula": "Ba2LaNbO6", "space_group": "C2/m", "property": "core-level shift in X-ray photoemission", "of": {"line": "O 1s", "reference": "IrO₂, in space group 136"}, "method": {"name": "r²SCAN without spin–orbit coupling, with a core electron taken out of one atom in a supercell of 40 atoms, and the valence electrons relaxed (ΔSCF). Our own script subtracts the reference crystal's result", "program": "VASP 6.6.1, with our DFT code and pydefect 0.10.1 for a charged supercell's images", "known_error": "In our tests on 16 lines of oxides with a gap, 11 shifts were 0.4 to 1.5 eV above the measured ones, by 1.1 on average, and the others, which were Ti's and those of the narrow-gap Bi₂O₂Se, were up to 0.8 below them."}, "notes": ["The hole leaves the supercell charged. The screening part includes a correction of +0.53 eV for its periodic images, with the electrons' permittivity of 4.5 that our DFT code gives in r²SCAN.", "Counted from the valence band's top, as the known error's measurements of such crystals are too, a shift tells as much of that top as of the atom's charge. Counted from the Fermi level, as most spectra are, the line would lie higher by up to that top's real distance from the conduction band. The top is r²SCAN's, whose error differs between kinds of state, so a small shift between two crystals with unlike tops may be the functional's.", "The sites of O are numbered as the structure lists them, and a value without a site is the mean over its atoms.", "A positive shift is a higher binding energy than the reference's. The initial-state part is from the level's depth in the ground state, and the screening part is positive where the hole is screened less well than in the reference. Satellites, vibrations and surfaces are left out.", "The level's depth is from the crystal's own cell, and the screening part from two runs of the supercell with the same settings, with the hole and without. There the hole's atom is a species of its own, and the others may have softer PAW files.", "The reference was calculated at its measured structure.", "The remaining notes are on the crystal's structure and ground state.", "In a wide-gap oxide of Ti, V, Nb, Ta, Mo or W, the gap in r²SCAN is typically 0 to 15% below the measured edge of absorption, by our tests."], "values": {"binding_energy_from_the_valence_band_top_eV": 527.36, "binding_energy_shift_eV": -2.64, "initial_state_part_eV": -3.87, "screening_part_eV": 1.23, "binding_energy_from_the_valence_band_top_by_site_eV": {"O1": 527.29, "O2": 527.39}, "binding_energy_shift_by_site_eV": {"O1": -2.71, "O2": -2.61}, "initial_state_part_by_site_eV": {"O1": -3.92, "O2": -3.85}, "screening_part_by_site_eV": {"O1": 1.21, "O2": 1.25}, "counted_from": "the valence band's top", "reference_counted_from": "the Fermi level"}, "structure": {"cell": {"a": 10.529, "b": 6.092, "c": 6.171, "beta": 125.13}, "sites": [["Ba", "4i", 0.2478, 0, 0.7407], ["La", "2a", 0, 0, 0], ["Nb", "2d", 0, 0.5, 0.5], ["O", "4i", 0.2738, 0, 0.2012], ["O", "8j", 0.0402, 0.2687, 0.3152]], "relaxed_in": "r²SCAN", "starting_structure": "a measured one from the Crystallography Open Database"}, "ground_state": {"method": "r²SCAN", "program": "our DFT code", "energy_above_hull_meV_per_atom": 0, "magnetic_order": "none"}, "run_times": {"this_property": ["Our DFT code, r²SCAN DFPT permittivity and Born charges with their ground state (10 atoms, 60 k-points, further k-points of its own for the field's response): 10 s on 16 vCPUs (AMD EPYC).", "pydefect, image-charge correction: 3 s on 4 vCPUs (AMD EPYC).", "Its runs, timed or not, include those on its reference."]}}